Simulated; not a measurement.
{"formula": "CdSiSb2", "space_group": "I-42d", "property": "doping limits", "method": {"name": "r²SCAN+rVV10 supercells of the charged native defects, at one k-point, corrected for their size, and set against HSE06's band edges", "program": "VASP 6.6.1, with our DFT code for the band edges and the permittivity, and pydefect 0.10.1 for the correction", "known_error": "Where two crystals' limits differed by 0.75 eV or more, the one with the lower value had reached the higher measured carrier density in 26 of 26 p-type pairs, mostly against three oxides, and 36 of 47 n-type ones, and in wide gaps the limits can be too hopeful by 0.7 eV or more."}, "notes": ["The limits are from vacancies of Cd, Si and Sb; interstitial Cd, Si and Sb; the antisites Sb on Cd, Sb on Si, Cd on Sb, Si on Cd, Cd on Si and Si on Sb. Net charges are in brackets, with any spin. With its electrons paired, each is taken at its usual charges, or, if it has none, at growing charges of both signs, up to one that is too great for it, and beyond 4 only as far as its ions' full charges lead. Unpaired electrons are tried where one of those states has a level for them. A listed state needn't be the defect's stable one anywhere in the gap, and at a high charge may include carriers that the host traps beside it. The supercell has 48 atoms, and its images lie 11.6 Å apart. There, at one mean-value k-point, away from Γ, VASP relaxed 66 defect structures with PBEsol, and then, with r²SCAN+rVV10, each defect's best at each charge that it held. A relaxation stops, often at its first step in the second functional, once it is predicted to gain under 4 meV more in the first or 8 meV in the second, and that gain is counted. One that runs out of steps may have up to 50 meV left. The size correction (after Kumagai and Oba) uses a static permittivity of 16.0.", "A limit is the Fermi level at which the first of these native defects costs nothing, and says nothing of whether a dopant dissolves or is shallow.", "The remaining notes are on the crystal's structure and ground state.", "Without spin–orbit coupling, a narrow gap in r²SCAN+rVV10 of a compound of Sb, Te, Hg or Tl can be too wide as well as too narrow.", "With spin–orbit coupling a gap in r²SCAN+rVV10 is usually too narrow, so it needn't be nearer the real one than the gap without."], "caution": "Some of these results are doubtful; see the notes after them.", "values": {"host_band_gap_eV": 0.94, "p_type_limit_above_valence_band_eV": -0.14, "n_type_limit_below_conduction_band_eV": 0.28, "growth_for_these_limits": "the only one that competing phases leave"}, "structure": {"cell": {"a": 6.318, "c": 11.984}, "sites": [["Cd", "4a", 0, 0, 0], ["Si", "4b", 0, 0, 0.5], ["Sb", "8d", 0.2788, 0.25, 0.125]], "relaxed_in": "r²SCAN+rVV10", "starting_structure": "a calculated one from the Alexandria database"}, "ground_state": {"method": "r²SCAN+rVV10", "program": "our DFT code", "energy_above_hull_meV_per_atom": 79, "magnetic_order": "none"}, "notes_on_the_results": {"notes": ["Aligned by the mean electrostatic potential, HSE06's valence-band top lies 0.16 eV below r²SCAN+rVV10's, and its conduction-band bottom 0.14 eV above r²SCAN+rVV10's, whose gap is 0.64 eV with the supercell's settings. These values leave out spin–orbit coupling, which narrows the ground state's gap by 0.14 eV. The chemical potentials are bounded by the crystal's competing phases, calculated in our DFT code with r²SCAN+rVV10 at 0 K. Any lower form of its own formula is ignored. These energies put the crystal 79 meV per atom above its competing phases of other formulas, so it is taken as level with them, which narrows the chemical potentials' range or fixes them. No growth is in equilibrium with so unstable a crystal. Its own atoms' chemical potentials are on average 0.08 eV higher than those that are used, and one element's may be many times that, which could shift a limit either way.", "p-type limit: −0.14 eV, counted from the valence-band top into the gap, and so inside the band. Only with the Fermi level there would Sb on Si (+) cost nothing. By HSE06's edges that is too near the edge to tell whether p-type doping is hindered. This is with chemical potentials, counted from the elements at 0 K, of −0.16 eV for Cd, 0.00 eV for Si and 0.00 eV for Sb, in equilibrium with elemental Sb, elemental Si and solid CdSb from the Materials Project.", "In that growth, with the Fermi level at the valence-band top, the formation energies, in the order in which the donors would pin it, are 0.14 eV for Sb on Si (+), 1.49 eV for Sb on Cd (3+), 1.06 eV for Si on Cd (2+), 1.20 eV for Sb on Cd (2+, spin 1/2), 1.30 eV for interstitial Cd (2+), 2.38 eV for Cd on Sb (3+), 2.57 eV for interstitial Sb (3+), 1.74 eV for Cd on Sb (2+, spin 1/2), 2.32 eV for interstitial Sb (2+, spin 1/2), 2.33 eV for interstitial Si (2+), 1.24 eV for Sb on Cd (+), 1.25 eV for Cd on Sb (+), 1.37 eV for Si on Cd (+, spin 1/2), 1.58 eV for interstitial Cd (+, spin 1/2), 2.30 eV for interstitial Sb (+), 2.65 eV for the Sb vacancy (+) and 2.69 eV for interstitial Si (+, spin 1/2). Where a defect costs more at a greater charge, by these energies it never takes that charge with the Fermi level in the gap. Sb on Si (+) has 4 Sb at 2.83 Å, where Si had 4 Sb at 2.59 Å.", "n-type limit: 0.28 eV, counted from the conduction-band bottom into the gap. With the Fermi level there, Cd on Si (2−) costs nothing. By HSE06's edges that is too near the edge to tell whether n-type doping is hindered. This is in the same growth.", "In that growth, with the Fermi level at the conduction-band bottom, the formation energies, in the order in which the acceptors would pin it, are −0.55 eV for Cd on Si (2−), −0.25 eV for the Cd vacancy (2−), 0.04 eV for the Si vacancy (3−, spin 1/2), 0.02 eV for Si on Sb (−), 0.11 eV for the Si vacancy (4−), 0.11 eV for Cd on Si (−, spin 1/2), 1.02 eV for the Sb vacancy (3−), 0.84 eV for the Sb vacancy (2−, spin 1/2), 1.51 eV for Cd on Sb (3−), 2.29 eV for Cd on Sb (4−, spin 1/2), 1.20 eV for Cd on Sb (2−, spin 1/2), 0.96 eV for the Sb vacancy (−), 1.07 eV for Cd on Sb (−) and 2.40 eV for interstitial Sb (−). Where a defect costs more at a greater charge, by these energies it never takes that charge with the Fermi level in the gap. For interstitial Sb (3−) there is only a rough estimate from PBEsol, by which it would pin the Fermi level later. Cd on Si (2−) has 4 Sb at 2.72 Å, where Si had 4 Sb at 2.59 Å.", "The Sb vacancy (3+), the Sb vacancy (2+), interstitial Si (4+), interstitial Si (3+), Cd on Sb (5+) and Cd on Sb (4+) are left out, since each doesn't hold that charge here, and takes electrons from the valence band or from distant atoms. Whether a defect holds a charge was tested only in PBEsol or r²SCAN, so a state that is left out might be held with the Fermi level between r²SCAN's band edge and HSE06's. The p-type limit lies beyond r²SCAN's own band edge, so such a state could pin the Fermi level sooner. A hole or an electron in a wide orbital that is made of a band's own states is taken to move with that band's edge from r²SCAN to HSE06. The formation energies above include that change, which is 0.33 eV for the Sb vacancy (+), 0.33 eV for Cd on Sb (3+), 0.16 eV for Cd on Sb (2+, spin 1/2) and 0.16 eV for Cd on Si (−, spin 1/2)."]}, "run_times": {"this_property": ["Our DFT code, r²SCAN single point, 2 runs (8 atoms): 6 s (36 k-points) and 9 s (200 k-points) on 4 vCPUs (AMD EPYC).", "Our DFT code, r²SCAN single point with band energies, 2 runs (8 atoms, 5×5×5 k-mesh): 9 s (bands at 3 k-points) and 19 s (bands at 61 k-points) on 4 vCPUs (AMD EPYC).", "Our DFT code, HSE06 single point with band energies (8 atoms, 75 k-points, bands at 2 k-points): 62 s on 16 vCPUs (AMD EPYC).", "Our DFT code, r²SCAN single point with band energies (8 atoms, 75 k-points, bands at 4 k-points): 15 s on 4 vCPUs (Intel Xeon).", "Our DFT code, r²SCAN DFPT Γ-point phonons, permittivity and Born charges with their ground state (8 atoms, 200 k-points, further k-points of its own for the field's response): 1.9 min on 16 vCPUs (Intel Xeon).", "pydefect, finite-size charge corrections, 99 runs: 2 to 4 s each on 4 vCPUs (AMD EPYC), summing to 4.1 min.", "Its runs, timed or not, include those on the perfect crystal, and any on an element, but not those behind its hull of competing phases."]}}